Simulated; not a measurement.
{"formula": "InGa3O6", "space_group": "Cm", "property": "point defect", "of": {"defect": "N on O's site", "site": ["O", "2a", 0.3065, 0, 0.4133]}, "method": {"name": "HSE06 supercell at one k-point, with the atoms held where r²SCAN left them after a search in PBEsol, and corrected for its size", "program": "VASP 6.6.1, with our DFT code for the band gap and the permittivities, and pydefect 0.10.1 for the correction", "known_error": "Only two deep acceptors' levels were checked, which were 0.06 and 0.13 eV deeper than measured."}, "notes": ["Charges from +1 to −1 were calculated, in a supercell of 90 atoms whose images lie 9.5 Å apart. There, at one mean-value k-point, away from Γ, VASP relaxed ten defect structures with PBEsol, and then, with r²SCAN, the best at each charge that the defect held. A relaxation stops, often at its first step in the second functional, once it is predicted to gain under 4 meV more in the first or 8 meV in the second, and that gain is counted. One that runs out of steps may have up to 50 meV left. The size correction (after Kumagai and Oba) uses a static permittivity of 10.1 to 19.0 by axis. Of three sites it is on the one that is lowest at a charge of −1, by 0.47 and 0.76 eV in PBEsol. Its other charges were started only there, and on another site its levels may differ. Of the six sites that O has, only three were calculated.", "Only the nearest neighbours are listed, so longer bonds may be left out.", "The remaining notes are on the crystal's structure and ground state.", "The gap of an oxide of Zn, Cd, In or tetravalent Sn in r²SCAN is often half the real one."], "caution": "Some of these results are doubtful; see the notes after them.", "values": {"host_band_gap_eV": 3.35, "stable_charges": [0, -1], "transition_levels": [{"charges": "0/-1", "above_valence_band_eV": 1.01, "below_conduction_band_eV": 2.34}]}, "structure": {"cell": {"a": 11.506, "b": 3.174, "c": 6.763, "beta": 109.02}, "sites": [["In", "2a", 0, 0, 0], ["Ga", "2a", 0.2506, 0, 0.656], ["Ga", "2a", 0.4943, 0, 0.5226], ["Ga", "2a", 0.7876, 0, 0.2452], ["O", "2a", 0.3602, 0, 0.9164], ["O", "2a", 0.3065, 0, 0.4133], ["O", "2a", 0.6669, 0, 0.5822], ["O", "2a", 0.6329, 0, 0.074], ["O", "2a", 0.9572, 0, 0.291], ["O", "2a", 0.9924, 0, 0.6826]], "relaxed_in": "r²SCAN", "starting_structure": "a calculated one from the Alexandria database"}, "ground_state": {"method": "r²SCAN", "program": "our DFT code", "energy_above_hull_meV_per_atom": 96, "magnetic_order": "none"}, "notes_on_the_results": {"notes": ["The perfect crystal gains by a distortion that a defect or a carrier set off in another calculation, so it is probably unstable at 0 K, and these numbers are for the undistorted form.", "VASP then ran HSE06 on two of the defect's structures and on the perfect cell, with the atoms held. Those are the states that were stable in r²SCAN or might become so, and the hybrid hasn't tested any other charge. The valence-band top is the perfect cell's highest level, moved by r²SCAN's step from its k-point to the true top, and the gap of 3.3 eV is HSE06's by our DFT code.", "As the Fermi level rises through the gap, the defect's charge goes from 0 to −1. (0/−1) lies 1.01 eV above the valence-band top and 2.34 eV below the conduction-band bottom. No positive state was found to be stable in the gap.", "Counting from the valence-band top, the study from r²SCAN's energies, in the same gap, has (0/−1) at 1.20 eV.", "At a charge of −1, it has 4 Ga at 1.87 to 1.94 Å, where O had 4 Ga at 1.92 to 2.04 Å. At a charge of 0, with one unpaired electron and 58% of the atoms' spin on one N, it has 4 Ga at 1.91 to 2.14 Å, where O had 4 Ga at 1.92 to 2.04 Å.", "HSE06 often makes so wide a gap too narrow, by a few tenths of an eV or, in the widest, by over 2 eV, so levels may lie further from one edge or both than is given, and one just inside the true gap may be missed.", "The remaining notes are on the crystal's structure and ground state.", "The crystal's relaxation moved far from the starting structure."]}, "run_times": {"this_property": ["Our DFT code, r²SCAN single point (10 atoms, 96 k-points): 8 s on 4 vCPUs (AMD EPYC).", "Our DFT code, HSE06 single point with band energies (10 atoms, 96 k-points, bands at 3 k-points): 15 min on 16 vCPUs (AMD EPYC).", "Our DFT code, r²SCAN single point with band energies (10 atoms, 225 k-points, bands at 4 k-points): 11 s on 4 vCPUs (AMD EPYC).", "Our DFT code, r²SCAN DFPT Γ-point phonons, permittivity and Born charges with their ground state (10 atoms, 135 k-points, further k-points of its own for the field's response): 41 s on 16 vCPUs (AMD EPYC).", "pydefect, finite-size charge corrections, 11 runs: 2 to 4 s each on 4 vCPUs, summing to 33 s.", "Its runs, timed or not, include those on the perfect crystal, and the semilocal search for the defect's structures."]}}